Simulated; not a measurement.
{"formula": "Au6ZnGa", "space_group": "P-1", "property": "plasma frequency and Fermi velocity", "method": {"name": "r²SCAN", "program": "The DFT code and BoltzTraP2 26.3.1", "known_error": "In our tests on 28 metals, its plasma frequencies missed the measured ones by 13% in the median and were mostly too high, most of all in the magnets Fe and FeSn, at 1.7 and 2.6 times the measured."}, "notes": ["BoltzTraP2 interpolated the bands from 5802 irreducible k-points. The sums over the Fermi surface are at 300 K, without spin–orbit coupling. The plasma frequency is Drude's, unscreened. All electrons are taken to have one mean free path λ, which isn't calculated. Correlations that make electrons heavier are left out."], "values": {"plasma_frequency_eV": 6.69, "rms_fermi_velocity_1e5_m_per_s": 10.9, "resistivity_times_mean_free_path_1e-16_ohm_m2": 12.5, "lowest_plasma_frequency_eV": 6.26, "highest_plasma_frequency_eV": 6.93, "resistivity_times_mean_free_path_along_best_axis_1e-16_ohm_m2": 11.9, "resistivity_times_mean_free_path_along_worst_axis_1e-16_ohm_m2": 13.8}, "structure": {"cell": {"a": 5.452, "b": 5.407, "c": 5.409, "alpha": 72.94, "beta": 71.85, "gamma": 75.77}, "sites": [["Au", "2i", 0.026, 0.748, 0.4844], ["Au", "2i", 0.2487, 0.5218, 0.9854], ["Au", "2i", 0.4979, 0.0038, 0.7498], ["Zn", "1a", 0, 0, 0], ["Ga", "1h", 0.5, 0.5, 0.5]], "relaxed_in": "r²SCAN", "starting_structure": "a calculated one from the Alexandria database"}, "ground_state": {"method": "r²SCAN", "program": "dft", "energy_above_hull_meV_per_atom": 72, "magnetic_order": "none"}, "notes_on_the_results": {"notes": ["The plasma frequency is 6.93 eV at 18° from [1−1−1], 6.85 at 18° from [01−1] and 6.26 at 4° from [110], with a root mean square of 6.69. On their own k-mesh, these sums have 0.26 states per eV and atom at the Fermi level.", "The resistivity times λ is 11.9 × 10⁻¹⁶ Ω m² at 2° from [1−10], 12.1 at 4° from the normal to the ab plane and 13.8 at 5° from [110], with a harmonic mean of 12.5."]}, "run_times": {"this_property": ["r²SCAN single point with band energies, 13 runs (8 atoms, 324 k-points): from 15 s (bands at 320 k-points) to 36 s (bands at 1,051 k-points) on 16 vCPUs, summing to 5.4 min.", "BoltzTraP2, band interpolation and Boltzmann transport, 3 runs (8 atoms): from 13 s (4 bands, 281 irreducible k-points) to 25 s (5 bands, 2,102 irreducible k-points) on 4 vCPUs (AMD EPYC), summing to 54 s.", "BoltzTraP2, band interpolation and Boltzmann transport (8 atoms, 5 bands, 5,802 irreducible k-points): 76 s on 32 vCPUs (Intel Xeon).", "Together these used 2.2 vCPU-hours."]}}